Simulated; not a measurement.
{"formula": "Pd9Au2Sb", "space_group": "P4/mmm", "property": "Bader charges", "method": {"name": "r²SCAN, with Bader's analysis of the density", "program": "our DFT code", "known_error": "In our tests on over 100 crystals, our DFT code's and VASP's mean charges of an element differed by 0.01 e in the median, and by about 0.3 e at most, in perchlorates, where our DFT code's match a calculation with all the electrons."}, "notes": ["Sites are numbered by element in the order of the structure's list, and are given only where an element's atoms differ by 0.05 e or more.", "A Bader charge is not an oxidation state: in a salt it's usually smaller, and in an alloy it also counts how the atoms share the space.", "Our own script averages the atoms' charges, and gives any maximum of the density on a bond between two like atoms of a non-metal or metalloid to those atoms.", "Electrons between the atoms, as in an electride, count as an atom's unless the density has a maximum there.", "The values leave out spin–orbit coupling."], "structure": {"cell": {"a": 4.04, "c": 11.568}, "sites": [["Pd", "1a", 0, 0, 0], ["Pd", "2e", 0, 0.5, 0.5], ["Pd", "2g", 0, 0, 0.3328], ["Pd", "4i", 0, 0.5, 0.1652], ["Au", "2h", 0.5, 0.5, 0.335], ["Sb", "1c", 0.5, 0.5, 0]], "relaxed_in": "r²SCAN", "starting_structure": "a calculated one from the Alexandria database"}, "values": {"mean_charges_e": {"Pd": -0.04, "Au": -0.17, "Sb": 0.73}, "charges_of_unlike_sites_e": {"Pd1": -0.17, "Pd2": 0.05, "Pd3": 0.02, "Pd4": -0.09}, "mean_basin_volumes_Å3": {"Pd": 15.3, "Au": 17.4, "Sb": 16.4}}, "ground_state": {"method": "r²SCAN", "program": "our DFT code", "energy_above_hull_meV_per_atom": 18, "magnetic_order": "none"}, "run_times": {"this_property": ["Our DFT code, r²SCAN single point with Bader charges (12 atoms, 432 k-points): 30 s on 4 vCPUs (AMD EPYC)."]}}